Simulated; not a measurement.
{"title": "HBr splitting its H–Br bond, from starts over Mo and S, on a free monolayer of MoS₂, with one top S in 16 missing", "sort": "an etchant's dissociation", "process": "chemical etching, by neutral molecules or atoms in a vacuum, with no ions, light or solvent", "equation": "the surface + HBr(g) → Br (on 1 Mo) + H (on 2 Mo)", "notation": "A star marks an atom that is bound to the rest of the solid, a dot a dangling bond, and (g) one molecule or atom in the gas.", "surface": "a free monolayer of MoS₂, with one top S in 16 missing.", "molecules": ["HBr, hydrogen bromide"], "series": [{"series": "A molecule parts over two of the surface's atoms (the proton's relay: none; the surface: a free monolayer of MoS₂, with one top S in 16 missing; the atoms to which its halves are drawn: Mo and S)", "what_changes": "the etchant", "here": "HBr"}, {"series": "A molecule parts over two of the surface's atoms (the etchant: HBr; the proton's relay: none; the atoms to which its halves are drawn: a cation and S)", "what_changes": "the surface and its site", "here": "a free monolayer of MoS₂, with one top S in 16 missing; Mo and S"}], "method": {"slab": "The sheet has the bulk crystal's lattice, and one atom is held so that it can't drift. For this record DFT relaxed all but the 1 held atoms of the slab's 47 (Mo₁₆S₃₁), in a periodic cell of 12.69 by 12.69 Å at 120° (1.40 nm²) that is 17.5 Å high.", "dft": "Plane-wave PAW DFT, with a cutoff of 510 eV (around which the plane waves fade out), a 2×2 mesh of k-points shifted from Γ by 0.5 and 0.5 of a step, Gaussian smearing of 0.01 eV and a dipole correction. Each gas is one molecule in a box, at the same cutoff. Structures were converged on r²SCAN+rVV10's own forces, to 0.03 eV/Å unless a doubt says otherwise, by our optimiser, in which a learned potential only chooses the next point. Each energy is then a single point with a search for lower electronic states, magnetic ones included. The values in HSE06-D3(BJ), rev-vdW-DF2 and RPBE are such single points on r²SCAN+rVV10's structures, and not those methods' own minima or saddles. RPBE has no dispersion term, so can put a state that dispersion binds, as it does a large adsorbed molecule, far too high.", "search": "Paths were searched with the potential PET-MAD (PET-MAD-S 1.6, learned from r²SCAN without spin), with D3(BJ) added. From 11 choices of reacting atoms it relaxed 104 poses with the bonds half made, tried to climb from 10 of them to saddles, and drove the bonds from 10 other starts, and found 13 paths, repeats included. The choices were of these sorts: over two bonded atoms; over two atoms that aren't bonded. 5 of the lowest paths were then tried in DFT. The record gives one that runs downhill from the gas if there is one, and otherwise the lowest, preferring those without side reactions. Each saddle has a negative curvature in DFT, and was followed down on both sides. A lower path, or another reaction altogether, may exist. Any barrier between the gas and the path's start wasn't searched for in DFT. Beside those counts, a second search from 28 new starts, with another learned potential, offered DFT two further paths.", "zero_point_terms": "They are harmonic, from the vibrations of 9 atoms at and around the reacting bonds, with all the others held.", "warnings": "The optimiser's points go through the program's interface for dynamics, which can warn of a trajectory's energy whenever the search jumps to an unrelated structure. A real change of electronic state at a given structure shows against its single point, and is then listed as a doubt."}, "known_errors": ["This sort of step hasn't been checked against measurements. Where 17 saddles from the same search were set against experiments, mostly for small molecules on silicon and metals, r²SCAN+rVV10's energy from the gas was off by 0.38 eV on average (70% of their mean size), and too low in 16.", "In a random 44 steps with a whole barrier, a harder search from another seed moved that by a mean 0.04 eV (3%), and lowered no highest saddle by over 0.05 eV, but in two it found only a barrier 0.3 or 0.5 eV (5 or 48%) higher. Of eight with a partial or stray path, it lowered one by 1.05 eV (75% of those barriers' mean). Of 11 with no barrier, it gave a saddle in one. ", "Energies are electronic ones, extrapolated to no smearing, with no zero-point, thermal or entropy terms and no spin–orbit coupling. They hold for this slab and coverage, and the slab's size wasn't varied for this case."], "reacting_bonds": {"mechanism_searched": "The molecule's Br is drawn towards Mo, but may end elsewhere. Its H is drawn towards S, but may end elsewhere.", "site_and_mechanism": "over two bonded atoms", "bonds_to_break": ["Br48–H49"], "pairs_that_the_search_drew_together": ["Mo20–Br48", "S33–H49"]}, "outcome": "One saddle was found on the path.", "values": [{"quantity": "barrier", "definition": "The energy of the saddle less that of the path's start.", "eV": {"r²SCAN+rVV10": 0.54, "HSE06-D3(BJ)": 0.63, "rev-vdW-DF2": 0.48, "RPBE": 0.81}, "agreement": "The slab's 3 methods with dispersion span 0.15 eV, or 28% of r²SCAN+rVV10's value.", "zero_point_term_to_add_eV": {"r²SCAN+rVV10": -0.1}}, {"quantity": "saddle's energy from the gas", "definition": "The energy of the saddle less that of the reactants apart. It's negative where the saddle lies below the gas's level.", "eV": {"r²SCAN+rVV10": 0.27, "HSE06-D3(BJ)": 0.22, "rev-vdW-DF2": 0.23, "RPBE": 0.94}, "agreement": "The slab's 3 methods with dispersion agree on the sign, and span 0.05 eV, or 19% of r²SCAN+rVV10's value. RPBE, without dispersion, has the same sign as r²SCAN+rVV10.", "zero_point_term_to_add_eV": {"r²SCAN+rVV10": -0.07}}, {"quantity": "reverse barrier", "definition": "The energy of the saddle less that of the path's end.", "eV": {"r²SCAN+rVV10": 0.47, "HSE06-D3(BJ)": 0.7, "rev-vdW-DF2": 0.46, "RPBE": 0.29}, "agreement": "The slab's 3 methods with dispersion span 0.24 eV, or 51% of r²SCAN+rVV10's value.", "zero_point_term_to_add_eV": {"r²SCAN+rVV10": -0.13}}, {"quantity": "largest rise", "definition": "Each method's own largest rise from one state to a later one, between the reactants and the products, among the states that it calculated. In r²SCAN+rVV10 it's from the path's start to the saddle.", "eV": {"r²SCAN+rVV10": 0.54, "HSE06-D3(BJ)": 0.63, "rev-vdW-DF2": 0.48, "RPBE": 0.94}, "agreement": "The slab's 3 methods with dispersion span 0.15 eV, or 28% of r²SCAN+rVV10's value.", "zero_point_term_to_add_eV": {"r²SCAN+rVV10": -0.1}}, {"quantity": "adsorption energy", "definition": "The energy of the path's start less that of the reactants apart. It's negative where the gas binds, before it reacts. Only places near the reacting sites were searched.", "eV": {"r²SCAN+rVV10": -0.27, "HSE06-D3(BJ)": -0.41, "rev-vdW-DF2": -0.26, "RPBE": 0.13}, "agreement": "The slab's 3 methods with dispersion agree on the sign, and span 0.15 eV, or 56% of r²SCAN+rVV10's value. RPBE, without dispersion, has the opposite sign to r²SCAN+rVV10.", "zero_point_term_to_add_eV": {"r²SCAN+rVV10": 0.02}}, {"quantity": "reaction energy", "definition": "The energy of the path's end less that of the reactants apart. It's negative where the step releases energy. The product is the minimum in which this path ends, and may not be the lowest.", "eV": {"r²SCAN+rVV10": -0.2, "HSE06-D3(BJ)": -0.48, "rev-vdW-DF2": -0.23, "RPBE": 0.65}, "agreement": "The slab's 3 methods with dispersion agree on the sign, and span 0.28 eV, or 140% of r²SCAN+rVV10's value. RPBE, without dispersion, has the opposite sign to r²SCAN+rVV10.", "zero_point_term_to_add_eV": {"r²SCAN+rVV10": 0.06}}], "rate_constants": {"about": "log₁₀ of rates in s⁻¹ over one saddle at one site, by harmonic transition-state theory. Each takes its method's energies, and r²SCAN+rVV10's quantum vibrations of the atoms that the zero-point terms cover, with those under 50 cm⁻¹ raised to that. The spread is that of the methods with dispersion. It isn't the whole error, since tunnelling, other paths, anharmonic motion and the other atoms' entropy are left out. None is given where a barrier is too low for the theory, or from a molecule that the method binds by under 3kT. They haven't been checked against measurements, and aren't rates of growth or etching.", "tables": [{"of": "From the gas over the saddle. It's for a free site and an ideal gas at 1 Torr, and holds while adsorbed molecules mostly desorb again. None is given where they would mostly fill the site.", "rates": [{"celsius": 25, "log10_per_second": {"r²SCAN+rVV10": -0.4, "HSE06-D3(BJ)": 0.3, "rev-vdW-DF2": 0.3, "RPBE": -11.9}, "spread_in_decades": 0.7}, {"celsius": 250, "log10_per_second": {"r²SCAN+rVV10": 1.1, "HSE06-D3(BJ)": 1.6, "rev-vdW-DF2": 1.5, "RPBE": -5.4}, "spread_in_decades": 0.5}, {"celsius": 600, "log10_per_second": {"r²SCAN+rVV10": 2.2, "HSE06-D3(BJ)": 2.4, "rev-vdW-DF2": 2.4, "RPBE": -1.7}, "spread_in_decades": 0.2}]}, {"of": "From the path's start over the saddle. The molecule can desorb instead, so this doesn't rank gases by how readily they react.", "rates": [{"celsius": 25, "log10_per_second": {"r²SCAN+rVV10": 4.8, "HSE06-D3(BJ)": 3.4, "rev-vdW-DF2": 5.8, "RPBE": null}, "spread_in_decades": 2.4}, {"celsius": 250, "log10_per_second": {"r²SCAN+rVV10": 8.1, "HSE06-D3(BJ)": 7.3, "rev-vdW-DF2": 8.7, "RPBE": null}, "spread_in_decades": 1.4}, {"celsius": 600, "log10_per_second": {"r²SCAN+rVV10": 9.9, "HSE06-D3(BJ)": 9.4, "rev-vdW-DF2": 10.2, "RPBE": null}, "spread_in_decades": 0.8}]}, {"of": "Backwards from the path's end over the saddle.", "rates": [{"celsius": 25, "log10_per_second": {"r²SCAN+rVV10": 7.6, "HSE06-D3(BJ)": 3.7, "rev-vdW-DF2": 7.8, "RPBE": 10.7}, "spread_in_decades": 4.1}, {"celsius": 250, "log10_per_second": {"r²SCAN+rVV10": 10.4, "HSE06-D3(BJ)": 8.1, "rev-vdW-DF2": 10.5, "RPBE": null}, "spread_in_decades": 2.4}, {"celsius": 600, "log10_per_second": {"r²SCAN+rVV10": 12.0, "HSE06-D3(BJ)": 10.6, "rev-vdW-DF2": 12.0, "RPBE": null}, "spread_in_decades": 1.4}]}]}, "notes": ["A separate search over sites and conformers found no product of this equation alone that lies more than 0.05 eV below this path's."], "states": {"about": "All of these are r²SCAN+rVV10's, unless a key names another method. An atom's number is its place in the cell, and a bonded neighbour is any atom within about 1.3 times the sum of the covalent radii, which at a saddle can be a mere contact. Energies count from the surface before the step, with any arriving gas far away. An imaginary wavenumber is from DFT's curvature along a direction that the optimiser's model gave, so its size is a lower limit. Stiff vibrations are the harmonic ones above 1300 cm⁻¹, of the atoms around the reacting bonds alone. A slab's gap and edges are those of the whole thin slab at its k-points, surface states and underside included, so they aren't the material's own. Those points omit Γ, so they can overstate even the slab's gap, and serve only to compare states. Where a molecule has no bound empty level, its LUMO is a state of its box. The dipole is the whole cell's, and is positive where its positive end is on top.", "in_order": [{"state": "the surface before the step", "is": "a minimum", "bonded_neighbours_Å": {"Mo20": "S16 2.37, S4 2.39, S1 2.39, S36 2.39, S33 2.40", "S33": "Mo17 2.39, Mo20 2.40, Mo21 2.43"}, "bader_charges_e": {"Mo20": 1.16, "S33": -0.68}, "gap_eV": {"r²SCAN+rVV10": 1.22, "HSE06-D3(BJ)": 1.68}, "band_edges_from_the_vacuum_eV": {"r²SCAN+rVV10": {"highest_filled": -6.06, "lowest_empty": -4.84}, "HSE06-D3(BJ)": {"highest_filled": -6.29, "lowest_empty": -4.61}}, "dipole_e_Å": 0.0}, {"state": "the arriving gas", "is": "a molecule of HBr", "lengths_Å": {"Br48–H49": 1.42}, "stiff_vibrations_per_cm": [2637], "bonded_neighbours_Å": {"Br48": "H49 1.42", "H49": "Br48 1.42"}, "bader_charges_e": {"Br48": -0.13, "H49": 0.13}, "homo_lumo_gap_eV": {"r²SCAN+rVV10": 6.8, "HSE06-D3(BJ)": 7.31}}, {"state": "the path's start", "is": "a minimum", "energy_eV": -0.27, "lengths_Å": {"Br48–H49": 1.43, "Mo20–Br48": 4.53, "S33–H49": 3.29}, "stiff_vibrations_per_cm": [2413], "bonded_neighbours_Å": {"Mo20": "S16 2.37, S1 2.39, S4 2.39, S33 2.39, S36 2.39", "S33": "Mo17 2.39, Mo20 2.39, Mo21 2.43", "Br48": "H49 1.43", "H49": "Br48 1.43"}, "bader_charges_e": {"Mo20": 1.16, "S33": -0.68, "Br48": -0.17, "H49": 0.12, "sum over the atoms from the gas": -0.05}, "gap_eV": {"r²SCAN+rVV10": 1.22, "HSE06-D3(BJ)": 1.68}, "dipole_e_Å": -0.12}, {"state": "the saddle", "is": "a saddle", "energy_eV": 0.27, "lengths_Å": {"Br48–H49": 1.93, "Mo20–Br48": 3.74, "S33–H49": 3.11}, "imaginary_wavenumber_per_cm": 737, "bonded_neighbours_Å": {"Mo20": "S16 2.37, S4 2.39, S1 2.39, S36 2.40, S33 2.40", "S33": "Mo17 2.39, Mo20 2.40, Mo21 2.42", "Br48": "none", "H49": "none"}, "bader_charges_e": {"Mo20": 1.26, "S33": -0.65, "Br48": -0.44, "H49": -0.23, "sum over the atoms from the gas": -0.67}, "gap_eV": {"r²SCAN+rVV10": 0.79, "HSE06-D3(BJ)": 1.19}, "dipole_e_Å": -0.36}, {"state": "the path's end", "is": "a minimum", "energy_eV": -0.2, "lengths_Å": {"Br48–H49": 2.28, "Mo20–Br48": 3.52, "S33–H49": 3.28}, "stiff_vibrations_per_cm": [1351], "bonded_neighbours_Å": {"Mo20": "H49 1.82, S4 2.36, S16 2.36, S36 2.37, S1 2.42, S33 2.42", "S33": "Mo17 2.40, Mo21 2.41, Mo20 2.42", "Br48": "Mo32 2.82", "H49": "Mo20 1.82, Mo31 1.83"}, "bader_charges_e": {"Mo20": 1.33, "S33": -0.67, "Br48": -0.42, "H49": -0.32, "sum over the atoms from the gas": -0.74}, "gap_eV": {"r²SCAN+rVV10": 1.19, "HSE06-D3(BJ)": 1.68}, "dipole_e_Å": -0.12, "other_bonds_since_the_reactants": "Mo20–H49, Mo31–H49 and Mo32–Br48 formed"}]}, "structures": {"about": "Positions in Å of the reacting groups and the atoms that hold them, with the vacuum along +z. The minima and saddles are r²SCAN+rVV10's. The slab is periodic in its plane, so two bonded atoms may be printed a cell apart.", "the path's start": "S1 -4.76 11.91 6.05; S4 -3.20 9.20 6.05; S16 -6.36 9.18 6.01; Mo17 -6.36 12.81 7.61; Mo20 -4.82 10.07 7.57; Mo21 -3.19 12.83 7.64; Mo31 -6.36 7.40 7.57; Mo32 -7.90 10.07 7.57; S33 -4.82 11.85 9.16; S36 -3.27 9.17 9.16; Br48 -6.36 9.18 11.74; H49 -6.36 9.17 10.30", "the saddle": "S1 -4.76 11.91 6.05; S4 -3.19 9.20 6.05; S16 -6.36 9.18 6.03; Mo17 -6.36 12.82 7.61; Mo20 -4.80 10.07 7.58; Mo21 -3.18 12.84 7.62; Mo31 -6.34 7.40 7.60; Mo32 -7.89 10.08 7.63; S33 -4.79 11.88 9.16; S36 -3.23 9.18 9.16; Br48 -6.45 9.20 10.83; H49 -6.29 9.17 8.90", "the path's end": "S1 -4.76 11.91 6.05; S4 -3.15 9.18 6.00; S16 -6.38 9.20 6.13; Mo17 -6.34 12.82 7.64; Mo20 -4.70 10.02 7.57; Mo21 -3.16 12.84 7.59; Mo31 -6.25 7.34 7.58; Mo32 -7.93 10.10 7.78; S33 -4.74 11.86 9.14; S36 -3.16 9.14 9.15; Br48 -6.84 9.46 10.30; H49 -5.59 8.76 8.53"}, "run_times": ["search for the step's paths with the learned potential PET-MAD and D3(BJ) (49 atoms): 198 s on 16 vCPUs (Intel Xeon).", "starts for a second search with the learned potential PET-MAD and D3(BJ) (49 atoms): 92 s on 8 vCPUs (AMD EPYC).", "searches for saddles and their ends with a learned potential, and not DFT (49 atoms): 78 s on one shared H100.", "single points on a second search's paths with the learned potential PET-MAD and D3(BJ) (49 atoms): 33 s on 4 vCPUs (AMD EPYC).", "r²SCAN+rVV10 relaxation, with the learned potential PET-MAD choosing the steps, 5 runs (47 to 49 atoms): 32 to 302 s each on 16 vCPUs (AMD EPYC, Intel Xeon).", "r²SCAN+rVV10 single point, with a search for lower electronic states, 8 runs (47 to 49 atoms): 112 to 271 s each on 16 vCPUs (AMD EPYC, Intel Xeon).", "r²SCAN+rVV10 relaxation of a molecule in the DFT code, with the learned potential PET-MAD choosing the steps (2 atoms): 11 s on 8 vCPUs (AMD EPYC).", "r²SCAN+rVV10 single point of a molecule in the DFT code, with a search for lower electronic states (2 atoms): 13 s on 8 vCPUs (AMD EPYC).", "r²SCAN+rVV10 search for saddles and their ends in the DFT code, with the learned potential PET-MAD choosing the steps (49 atoms): 511 s on 16 vCPUs (AMD EPYC).", "search for the lowest product with the learned potential PET-MAD and D3(BJ) (49 atoms): 155 s on 16 vCPUs (AMD EPYC).", "rev-vdW-DF2 single point of a molecule in the DFT code, with a search for lower electronic states (2 atoms): 11 s on 8 vCPUs (AMD EPYC).", "RPBE single point of a molecule in the DFT code, with a search for lower electronic states (2 atoms): 6 s on 8 vCPUs (AMD EPYC).", "HSE06-D3(BJ) single point of a molecule in the DFT code, with a search for lower electronic states (2 atoms): 15 s on 8 vCPUs (AMD EPYC).", "rev-vdW-DF2 single point, with a search for lower electronic states (47 atoms): 32 s on 16 vCPUs (AMD EPYC).", "RPBE single point, with a search for lower electronic states (47 atoms): 125 s on 16 vCPUs (AMD EPYC).", "HSE06-D3(BJ) single point, with a search for lower electronic states (47 atoms): 20 s on one H200.", "rev-vdW-DF2 single points on 3 structures in the DFT code, with a search for lower electronic states (49 atoms): 127 s on 16 vCPUs (AMD EPYC).", "RPBE single points on 3 structures in the DFT code, with a search for lower electronic states (49 atoms): 152 s on 16 vCPUs (AMD EPYC).", "HSE06-D3(BJ) single points on 3 structures in the DFT code, with a search for lower electronic states (49 atoms): 53 s on one H200.", "r²SCAN+rVV10 force constants by finite differences in the DFT code, 4 runs (47 to 49 atoms): 214 to 424 s each on 16 vCPUs (AMD EPYC).", "r²SCAN+rVV10 force constants by finite differences in the DFT code (2 atoms): 19 s on 8 vCPUs (AMD EPYC)."]}